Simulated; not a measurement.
{"material": "amorphous Sc₀.₈La₀.₂O₁.₀₉N₀.₂₇ on GaN", "family": "amorphous insulators on GaN and silicon carbide", "design": {"channel": "GaN", "host": "Sc", "guest": "La", "share": 0.2, "nitrogen": 0.2}, "what": "one cell of amorphous Sc₀.₈La₀.₂O₁.₀₉N₀.₂₇", "formula": "La9Sc35N12O48", "method": "Quenched from the melt with the learned potential PET-MAD, which also gave the vibrations, and relaxed with its cell in r²SCAN (our DFT code). The gap with vibrations is from one snapshot, so its difference from the gap at rest is noisy. A gap is at Γ. It passes over one filled level for every 20 anions, and up to as many empty ones that are spread over fewer than ten atoms. The optical permittivity is from r²SCAN in VASP.", "check_against_measurements": {"summary": "Barriers for holes were compared with 18 photoemission values from three groups, mostly of simple oxides on GaN. A change of insulator within one group's values was 0.63 eV off, against 1.03 eV for predicting no change, but among the metal oxides alone it was hardly better than predicting no change. Barriers for electrons failed the same check (1.6 eV off, no better than no change), and oxynitrides, the interface's own dipole and the other properties are unchecked.", "properties": {"barrier for holes": {"bar": "missed, with an error in a change of 0.63 eV, where 0.5 was allowed and predicting no change gives 1.03", "least_change_taken_as_resolved": "0.65 eV"}}, "failed": {"barrier for electrons": "an error in a change of 1.63 eV, against a bar of 0.50 and 1.60 for predicting no change"}}, "known_limit": "Against 12 measured cases on GaN and SiC, ten of this method's conduction edges were within about 0.8 eV, as often high as low. MgO's was about 3 eV too low, and that of an oxide of Al and Ti 1.5 eV too high. So a change in the barrier for electrons between insulators was no better than predicting none.", "caveats": ["By our own rule, a cell is partly crystallised if its cations' strongest Bragg peak is over half a perfect crystal's. Glassy ones have 0.15 to 0.4 of it, and some lie between.", "The hybrid's gaps of these glasses can miss those of real films by about 2 eV either way. Silica's is 9.9 eV against a measured 8.9 (Afanas'ev and Stesmans, 2000), and MgO's barriers on GaN are 2.3 eV for holes and 0.1 for electrons, against a measured 1.2 and 2.8 (Supardan and colleagues, 2019)."], "quench_ps": 13.8, "partly_crystallised": false, "gap_ev": {"r2scan": 2.734, "hse06": 3.531, "dielectric_dependent_pbe0": 4.031, "dielectric_dependent_pbe0_with_vibrations": 3.824}, "cations": {"La": {"anions_around": 5.667, "median_bond_angstrom": 2.451}, "Sc": {"anions_around": 5.543, "median_bond_angstrom": 2.112}}, "largest_force_left_ev_angstrom": 0.025, "structure_from_learned_potential": {"lattice_angstrom": [[11.507, 0.0, 0.0], [0.0, 11.507, 0.0], [0.0, 0.0, 11.507]], "sites_fractional": [["O", 0.76, 0.3055, 0.2901], ["O", 0.5286, 0.8572, 0.4785], ["Sc", 0.6842, 0.3989, 0.9882], ["O", 0.995, 0.7302, 0.3848], ["La", 0.591, 0.5156, 0.6164], ["Sc", 0.1431, 0.2915, 0.0675], ["O", 0.0229, 0.3748, 0.1884], ["O", 0.1624, 0.0755, 0.6281], ["Sc", 0.3018, 0.1461, 0.2758], ["O", 0.2278, 0.9963, 0.8678], ["O", 0.9869, 0.9575, 0.4707], ["Sc", 0.0891, 0.1102, 0.4676], ["Sc", 0.8942, 0.2516, 0.179], ["Sc", 0.6299, 0.1777, 0.2266], ["O", 0.9556, 0.1888, 0.5662], ["Sc", 0.1109, 0.95, 0.7397], ["Sc", 0.9676, 0.5106, 0.0867], ["N", 0.7882, 0.8669, 0.2789], ["Sc", 0.1246, 0.3432, 0.3276], ["O", 0.7589, 0.0985, 0.4431], ["Sc", 0.0798, 0.5749, 0.4095], ["Sc", 0.7483, 0.2991, 0.7278], ["La", 0.3469, 0.942, 0.5469], ["La", 0.9046, 0.7466, 0.5708], ["O", 0.1278, 0.2335, 0.8777], ["Sc", 0.0391, 0.6769, 0.8302], ["O", 0.0449, 0.9068, 0.2268], ["O", 0.9253, 0.3238, 0.7583], ["Sc", 0.3015, 0.1576, 0.928], ["O", 0.5022, 0.8909, 0.7401], ["O", 0.9847, 0.8222, 0.7527], ["Sc", 0.7949, 0.7103, 0.025], ["O", 0.7998, 0.0959, 0.1867], ["La", 0.2306, 0.6244, 0.0404], ["O", 0.7756, 0.8951, 0.651], ["O", 0.9962, 0.171, 0.0575], ["Sc", 0.6168, 0.1841, 0.5168], ["La", 0.7283, 0.5049, 0.2983], ["O", 0.1552, 0.7864, 0.9419], ["O", 0.4739, 0.1999, 0.3061], ["O", 0.5882, 0.0412, 0.1274], ["La", 0.0865, 0.9793, 0.0397], ["La", 0.4177, 0.3704, 0.1416], ["N", 0.962, 0.44, 0.4518], ["Sc", 0.5875, 0.8031, 0.8866], ["O", 0.9034, 0.5906, 0.7093], ["N", 0.2463, 0.8252, 0.6896], ["Sc", 0.1191, 0.8658, 0.379], ["N", 0.1574, 0.3661, 0.6697], ["O", 0.0868, 0.6148, 0.5813], ["N", 0.6956, 0.3447, 0.5384], ["N", 0.6698, 0.4383, 0.7945], ["Sc", 0.6116, 0.1256, 0.9734], ["Sc", 0.9201, 0.2113, 0.9028], ["O", 0.578, 0.6634, 0.2845], ["O", 0.4682, 0.1251, 0.8782], ["N", 0.9517, 0.0618, 0.7967], ["Sc", 0.5458, 0.641, 0.1047], ["Sc", 0.7594, 0.5894, 0.8166], ["Sc", 0.0008, 0.4574, 0.6313], ["O", 0.9217, 0.6141, 0.9432], ["O", 0.6399, 0.7922, 0.0696], ["O", 0.196, 0.589, 0.8074], ["Sc", 0.1998, 0.4061, 0.8465], ["Sc", 0.2486, 0.6489, 0.6411], ["N", 0.3921, 0.5524, 0.5702], ["O", 0.5934, 0.2658, 0.0797], ["O", 0.9784, 0.183, 0.334], ["O", 0.763, 0.765, 0.8605], ["O", 0.6731, 0.5879, 0.9773], ["Sc", 0.9417, 0.7618, 0.2248], ["O", 0.1074, 0.4584, 0.9901], ["Sc", 0.6207, 0.8116, 0.6235], ["La", 0.3109, 0.3575, 0.5426], ["O", 0.2458, 0.7613, 0.4389], ["Sc", 0.5424, 0.0632, 0.7352], ["N", 0.3164, 0.3363, 0.9657], ["Sc", 0.7308, 0.9397, 0.1203], ["O", 0.6143, 0.6795, 0.7332], ["O", 0.2477, 0.1003, 0.0871], ["O", 0.6755, 0.9735, 0.903], ["Sc", 0.8579, 0.2888, 0.4482], ["O", 0.073, 0.6414, 0.1668], ["O", 0.8418, 0.381, 0.0555], ["Sc", 0.3103, 0.8388, 0.8533], ["O", 0.2241, 0.0058, 0.3836], ["O", 0.4611, 0.1199, 0.5914], ["O", 0.2133, 0.2251, 0.4258], ["N", 0.2454, 0.2931, 0.209], ["Sc", 0.6494, 0.7942, 0.3655], ["O", 0.6045, 0.4771, 0.1497], ["N", 0.2269, 0.4814, 0.3863], ["La", 0.3742, 0.6266, 0.3727], ["O", 0.7082, 0.6968, 0.5014], ["O", 0.8821, 0.8746, 0.0317], ["Sc", 0.0697, 0.212, 0.7092], ["O", 0.3856, 0.5845, 0.1575], ["O", 0.4301, 0.7437, 0.9496], ["N", 0.6891, 0.1345, 0.6706], ["Sc", 0.8719, 0.0182, 0.3314], ["O", 0.7441, 0.2272, 0.9038], ["Sc", 0.8362, 0.0592, 0.6121], ["Sc", 0.8396, 0.9189, 0.8411], ["O", 0.8403, 0.6195, 0.1767]]}, "structure_after_r2scan": {"lattice_angstrom": [[11.294, 0.115, 0.182], [0.115, 11.489, 0.216], [0.182, 0.216, 11.735]], "sites_fractional": [["O", 0.7588, 0.307, 0.2931], ["O", 0.5209, 0.8647, 0.4807], ["Sc", 0.6904, 0.397, 0.9883], ["O", 0.9866, 0.7236, 0.3808], ["La", 0.5919, 0.5164, 0.6248], ["Sc", 0.1469, 0.2916, 0.0699], ["O", 0.0183, 0.3811, 0.195], ["O", 0.1559, 0.0664, 0.6294], ["Sc", 0.3004, 0.1399, 0.2735], ["O", 0.2447, 0.0037, 0.8583], ["O", 0.9781, 0.9544, 0.472], ["Sc", 0.085, 0.1078, 0.4721], ["Sc", 0.8973, 0.2532, 0.186], ["Sc", 0.6302, 0.178, 0.2259], ["O", 0.9514, 0.1839, 0.5743], ["Sc", 0.1102, 0.9402, 0.7511], ["Sc", 0.9718, 0.5127, 0.084], ["N", 0.7812, 0.8665, 0.2821], ["Sc", 0.1241, 0.3442, 0.3311], ["O", 0.7556, 0.0988, 0.4408], ["Sc", 0.0908, 0.5797, 0.4219], ["Sc", 0.7535, 0.2927, 0.7319], ["La", 0.345, 0.9648, 0.5504], ["La", 0.8961, 0.7445, 0.5697], ["O", 0.1297, 0.2382, 0.8843], ["Sc", 0.0348, 0.6764, 0.8167], ["O", 0.0315, 0.9151, 0.2321], ["O", 0.9298, 0.3193, 0.7602], ["Sc", 0.3058, 0.157, 0.9292], ["O", 0.494, 0.8948, 0.7435], ["O", 0.9753, 0.826, 0.7403], ["Sc", 0.7982, 0.71, 0.0215], ["O", 0.8003, 0.0961, 0.1874], ["La", 0.2345, 0.636, 0.0194], ["O", 0.7601, 0.8913, 0.6386], ["O", 0.0028, 0.1719, 0.0682], ["Sc", 0.618, 0.191, 0.521], ["La", 0.7261, 0.5057, 0.3063], ["O", 0.1465, 0.7996, 0.9109], ["O", 0.4703, 0.1947, 0.3036], ["O", 0.5872, 0.0437, 0.1283], ["La", 0.0855, 0.9835, 0.0319], ["La", 0.4146, 0.3747, 0.1389], ["N", 0.9713, 0.4355, 0.459], ["Sc", 0.589, 0.8073, 0.8881], ["O", 0.8999, 0.589, 0.7095], ["N", 0.254, 0.8258, 0.678], ["Sc", 0.1118, 0.8639, 0.3775], ["N", 0.1627, 0.3579, 0.6731], ["O", 0.0875, 0.6108, 0.5892], ["N", 0.6966, 0.3498, 0.5404], ["N", 0.6745, 0.4347, 0.8017], ["Sc", 0.6114, 0.129, 0.9751], ["Sc", 0.9267, 0.2234, 0.9183], ["O", 0.5746, 0.6692, 0.2842], ["O", 0.4752, 0.1369, 0.8755], ["N", 0.9729, 0.0554, 0.8333], ["Sc", 0.5493, 0.6409, 0.11], ["Sc", 0.7561, 0.5905, 0.8196], ["Sc", 0.003, 0.4512, 0.6352], ["O", 0.9232, 0.6118, 0.9373], ["O", 0.6389, 0.7945, 0.0654], ["O", 0.198, 0.588, 0.8039], ["Sc", 0.2046, 0.4044, 0.847], ["Sc", 0.2531, 0.6489, 0.6381], ["N", 0.3941, 0.5478, 0.5664], ["O", 0.5952, 0.269, 0.0795], ["O", 0.9781, 0.1842, 0.3399], ["O", 0.7655, 0.7685, 0.8609], ["O", 0.6744, 0.5858, 0.9812], ["Sc", 0.9411, 0.7599, 0.2222], ["O", 0.1144, 0.4601, 0.9922], ["Sc", 0.6079, 0.81, 0.624], ["La", 0.315, 0.3497, 0.5405], ["O", 0.2225, 0.7334, 0.4254], ["Sc", 0.5492, 0.0632, 0.7421], ["N", 0.3212, 0.3358, 0.9654], ["Sc", 0.728, 0.9363, 0.1277], ["O", 0.612, 0.6814, 0.7415], ["O", 0.2502, 0.0981, 0.0862], ["O", 0.6665, 0.9785, 0.8899], ["Sc", 0.862, 0.2908, 0.4524], ["O", 0.0711, 0.658, 0.1422], ["O", 0.8557, 0.3703, 0.0413], ["Sc", 0.3246, 0.8476, 0.8342], ["O", 0.2215, 0.9987, 0.384], ["O", 0.4613, 0.1314, 0.5997], ["O", 0.2143, 0.2182, 0.4267], ["N", 0.2438, 0.29, 0.2093], ["Sc", 0.6412, 0.7937, 0.3718], ["O", 0.6067, 0.477, 0.1623], ["N", 0.2329, 0.4737, 0.3838], ["La", 0.3736, 0.6192, 0.3666], ["O", 0.6974, 0.6918, 0.5055], ["O", 0.8771, 0.8752, 0.031], ["Sc", 0.073, 0.2034, 0.7182], ["O", 0.3826, 0.5882, 0.1484], ["O", 0.4247, 0.7494, 0.9457], ["N", 0.6957, 0.1344, 0.6681], ["Sc", 0.8749, 0.0132, 0.3245], ["O", 0.7482, 0.2224, 0.9035], ["Sc", 0.8304, 0.048, 0.591], ["Sc", 0.8417, 0.9257, 0.8499], ["O", 0.8392, 0.619, 0.174]]}, "run_times": ["r²SCAN and HSE06 on the channel's crystal in our DFT code (4 atoms): 11 s on 16 vCPUs (Intel Xeon).", "melt, quench and vibrations of the glass with PET-MAD, 6 runs (104 atoms): 1,725 to 2,470 s each on 4 vCPUs (AMD EPYC).", "r²SCAN relaxation of the glass in our DFT code, 6 runs (104 atoms): 177 to 760 s each on 16 vCPUs (Intel Xeon).", "levels of the glass in our DFT code, once with HSE06 and twice with dielectric-dependent PBE0, 6 runs (104 atoms): 423 to 612 s each on 16 vCPUs (Intel Xeon).", "melt and quench of the insulator on the channel with PET-MAD, 10 runs (285 atoms): 744 to 4,733 s each on 16 vCPUs (AMD EPYC, Intel Xeon).", "r²SCAN relaxation of the stack in our DFT code, 10 runs (375 atoms): 665 to 1,162 s each on 16 vCPUs (Intel Xeon)."]}